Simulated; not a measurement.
{"formula": "Sc5IrPt4", "space_group": "P4/mmm", "property": "relaxed structure and formation energy", "method": {"name": "r²SCAN", "program": "our DFT code", "known_error": "On alloys and other crystals with few anions or none in our tests, it missed measured formation enthalpies by 0.05 eV per atom and volumes by 1.5% on average. Its competing phases and elements may have used any of our builds. Put on one zero, their energies agreed within 0.13 meV per atom in nine of ten, but about one magnetic run in fifty ended in another state."}, "notes": ["A learned potential took the relaxation's first steps, and DFT finished it. No distortion of lower symmetry was looked for, except any that an order of spins or orbitals brings, so the crystal may be unstable against one.", "The values with spin–orbit coupling rest on a further run, with no atom moved and the spins started along c. All the others leave it out. In our tests on six compounds, our DFT code and VASP differed by 0.01 eV per atom on average in the coupling's effect on the formation energy.", "The hull is built from a list of measured and predicted phases of these elements, in the same method. Most of those were relaxed by a learned potential and then loosely by DFT, which in a few left the potential's cell as it was.", "In our tests the cohesive energies of 22 transition metals missed by 0.4 eV per atom on average, and a compound carries its elements' errors in proportion.", "The states at the Fermi level are averaged over about 0.1 eV.", "A label such as Sc1 counts that element's sites, in the structure's order.", "The formation energy is relative to hcp Sc (ferromagnetic in r²SCAN, unlike the real metal; the moments lower that metal by about 40 meV per Sc atom), fcc Ir and fcc Pt.", "Our list of phases has no other structure of this formula, so none was compared."], "caution": "Some of these results are doubtful; see the notes after them.", "structure": {"cell": {"a": 3.26, "c": 16.455}, "sites": [["Sc", "1a", 0, 0, 0], ["Sc", "2g", 0, 0, 0.2022], ["Sc", "2g", 0, 0, 0.4028], ["Ir", "1d", 0.5, 0.5, 0.5], ["Pt", "2h", 0.5, 0.5, 0.1015], ["Pt", "2h", 0.5, 0.5, 0.3024]], "relaxed_in": "r²SCAN", "before_relaxation": {"source": "a calculated one from the Alexandria database", "space_group": "P4/mmm", "cell": {"a": 3.229, "c": 17.003}, "sites": [["Sc", "1a", 0, 0, 0], ["Sc", "2g", 0, 0, 0.202], ["Sc", "2g", 0, 0, 0.4032], ["Ir", "1d", 0.5, 0.5, 0.5], ["Pt", "2h", 0.5, 0.5, 0.1007], ["Pt", "2h", 0.5, 0.5, 0.3012]]}}, "values": {"formation_energy_eV_per_atom": -1.263, "energy_above_hull_meV_per_atom": 17, "cohesive_energy_eV_per_atom": 6.26, "band_gap_eV": 0.0, "states_at_fermi_level_per_eV_per_atom": 0.49, "unenhanced_sommerfeld_coefficient_mJ_per_K2_per_mol_of_atoms": 1.15, "density_g_per_cm3": 11.37, "volume_Å3_per_atom": 17.49, "magnetic_order": "ferromagnetic", "kind_of_order_is_decided_in_this_method": false, "net_moment_μB_per_formula_unit": 0.1, "formation_energy_with_spin_orbit_eV_per_atom": -1.24, "band_gap_with_spin_orbit_eV": 0.0, "states_at_fermi_level_with_spin_orbit_per_eV_per_atom": 0.48, "dimensions_of_bonding": 3, "is_polar": false, "nearest_neighbours_Å": {"Sc–Ir": 2.81, "Sc–Pt": 2.83}, "neighbours": {"Sc1": "8 Pt at 2.85 Å and 6 Sc (4 at 3.26 and 2 at 3.33 Å)", "Sc2": "8 Pt (4 at 2.83 and 4 at 2.84 Å) and 6 Sc (4 at 3.26, 1 at 3.30 and 1 at 3.33 Å)", "Sc3": "4 Ir at 2.81 Å, 4 Pt at 2.84 Å and 6 Sc (1 at 3.20, 4 at 3.26 and 1 at 3.30 Å)", "Ir": "8 Sc at 2.81 Å, 2 Pt at 3.25 Å and 4 Ir at 3.26 Å", "Pt1": "8 Sc (4 at 2.84 and 4 at 2.85 Å) and 6 Pt (4 at 3.26, 1 at 3.30 and 1 at 3.34 Å)", "Pt2": "8 Sc (4 at 2.83 and 4 at 2.84 Å), 1 Ir at 3.25 Å and 5 Pt (4 at 3.26 and 1 at 3.30 Å)"}, "lowest_mixture_of_other_formulas": [{"formula": "ScPt", "space_group": "Cmcm", "share_of_atoms": 0.8, "formation_energy_eV_per_atom": -1.32, "structure_is_from": "OQMD"}, {"formula": "ScIr", "space_group": "Pm-3m", "share_of_atoms": 0.2, "formation_energy_eV_per_atom": -1.122, "structure_is_from": "the Materials Project"}], "energy_above_that_mixture_meV_per_atom": 17}, "notes_on_the_results": {"notes": ["The ScPt in the mixture lies 15 meV per atom below a measured form, which is in space group Pm-3m (COD 1523662).", "The relaxed crystal is itself among the listed phases, one from Alexandria.", "The magnetic order is undecided, since the lowest states are too close to rank with confidence. DFT often gives a metal weak moments that the real one lacks, so this one's may not be real."]}, "run_times": {"relaxation_and_ground_state": ["The learned potential PET-MAD, first guess at the structure, which DFT may not use (10 atoms): 12 s on 4 vCPUs (AMD EPYC).", "Our DFT code, r²SCAN single point, 5 runs (10 atoms): from 10 s (50 k-points, spin-polarised) to 35 s (484 k-points, spin-polarised) on 4 vCPUs (AMD EPYC), summing to 1.7 min.", "Our DFT code, r²SCAN single point, 6 runs (20 atoms, spin-polarised): from 13 s (128 k-points, light settings) to 38 s (242 k-points) on 16 vCPUs (AMD EPYC), summing to 2.1 min.", "Our DFT code, r²SCAN relaxation (10 atoms, 256 k-points, spin-polarised, 6 steps): 23 s on 16 vCPUs (AMD EPYC).", "Our DFT code, r²SCAN single point with band energies (10 atoms, 484 k-points, bands at 141 k-points, spin-polarised): 21 s on 16 vCPUs (AMD EPYC).", "Our DFT code, r²SCAN single point with density of states (10 atoms, 98 k-points, 784-point k-mesh for the density of states, spin-polarised): 13 s on 16 vCPUs (AMD EPYC).", "Our DFT code, r²SCAN+SOC single point with density of states (10 atoms, 98 k-points, 784-point k-mesh for the density of states): 27 s on 16 vCPUs (AMD EPYC).", "Together these used 64 vCPU-minutes."]}}